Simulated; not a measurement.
{"formula": "Ga2SnF8", "space_group": "P-3m1", "property": "orbital make-up of the electronic states", "method": {"name": "r²SCAN, with Löwdin's projections of the states", "program": "our DFT code", "known_error": "In our tests on 61 crystals, our DFT code and VASP agreed within 0.05 eV on a centre and 1 point on a share nine times in ten, but another choice of orbitals often changes a share by 10 to 60% of itself, and typically moves a centre by 0.1 eV, or by 0.3 for an early metal's d and 0.7 for a metal's p."}, "notes": ["Our DFT code projects the states on free atoms' orbitals, made orthogonal by Löwdin's method, and our own script averages over energy, so counts and shares are approximate.", "A shell's centre is the mean energy of the middle 80% of its filled states, over all its element's atoms, and its marks are the means around their 10% and 90% points. Its count includes its share of the bonds, so a formally empty shell has one too.", "What a shell has below the lowest energy that is counted, as in the 2s bands of N, O and F, is left out, so its count can be short.", "Energies are from the valence-band top, and states are counted down to −12 eV, or −17 for Ga 4s and Sn 5s. A shell may have gaps between its marks, so its centre is a mean and needn't be a level. Weight in a distant band can pull a mark far out, and the centre too.", "The shares of the highest filled and the lowest empty state are means over any states that are degenerate with them. Those within 0.3 eV can differ, since a flatter band nearby can outweigh that state.", "The rest of the states lies in shells that aren't named, such as most elements' outer s, or in no orbital, as between the atoms.", "These states are calculated without spin–orbit coupling, which would split Sn 5p.", "The remaining notes are on the crystal's structure and ground state.", "The gap of a halide in r²SCAN is typically 25 to 35% too narrow, by our tests."], "values": {"filled_shells": {"Ga 4s": {"electrons_per_atom": 0.4, "centre_eV": -7.13, "lower_mark_eV": -7.9, "upper_mark_eV": -4.3}, "Ga 4p": {"electrons_per_atom": 0.6, "centre_eV": -4.76, "lower_mark_eV": -6.2, "upper_mark_eV": -2.9}, "Sn 5s": {"electrons_per_atom": 1.8, "centre_eV": -2.85, "lower_mark_eV": -7.3, "upper_mark_eV": -0.1}, "Sn 5p": {"electrons_per_atom": 0.6, "centre_eV": -4.78, "lower_mark_eV": -6.3, "upper_mark_eV": -3.0}, "F 2p": {"electrons_per_atom": 5.6, "centre_eV": -3.62, "lower_mark_eV": -5.9, "upper_mark_eV": -2.5}}, "shares_within_0.3_eV_of_the_valence_band_top_percent": {"Sn 5s": 55, "F 2p": 37, "Ga 4p": 2, "Ga 4s": 1, "Sn 5p": 1, "the rest": 4}, "shares_within_0.3_eV_of_the_conduction_band_bottom_percent": {"Sn 5p": 78, "F 2p": 10, "Ga 4s": 3, "Ga 4p": 1, "Sn 5s": 1, "the rest": 8}, "shares_of_the_highest_filled_state_percent": {"Sn 5s": 57, "F 2p": 36, "Ga 4p": 3, "the rest": 4}, "shares_of_the_lowest_empty_state_percent": {"Sn 5p": 78, "F 2p": 10, "Ga 4s": 4, "the rest": 8}}, "structure": {"cell": {"a": 6.868, "c": 3.85}, "sites": [["Ga", "2d", "1/3", "2/3", 0.2596], ["Sn", "1a", 0, 0, 0], ["F", "2d", "1/3", "2/3", 0.7593], ["F", "6i", 0.1821, 0.8179, 0.2604]], "relaxed_in": "r²SCAN", "starting_structure": "a calculated one from the Alexandria database"}, "ground_state": {"method": "r²SCAN", "program": "our DFT code", "energy_above_hull_meV_per_atom": 131, "magnetic_order": "none"}, "run_times": {"this_property": ["Our DFT code, r²SCAN single point with density of states (11 atoms, 175 k-points, 1,500-point k-mesh for the density of states): 11 s on 16 vCPUs (AMD EPYC)."]}}